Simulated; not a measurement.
{"formula": "Zr3Rh2Cu", "space_group": "Cmmm", "property": "Bader charges", "method": {"name": "r²SCAN, with Bader's analysis of the density", "program": "our DFT code", "known_error": "In our tests on over 100 crystals, our DFT code's and VASP's mean charges of an element differed by 0.01 e in the median, and by about 0.3 e at most, in perchlorates, where our DFT code's match a calculation with all the electrons."}, "notes": ["Sites are numbered by element in the order of the structure's list, and are given only where an element's atoms differ by 0.05 e or more.", "A Bader charge is not an oxidation state: in a salt it's usually smaller, and in an alloy it also counts how the atoms share the space.", "Our own script averages the atoms' charges, and gives any maximum of the density on a bond between two like atoms of a non-metal or metalloid to those atoms.", "Electrons between the atoms, as in an electride, count as an atom's unless the density has a maximum there."], "structure": {"cell": {"a": 4.575, "b": 13.891, "c": 3.31}, "sites": [["Zr", "2a", 0, 0, 0], ["Zr", "4i", 0, 0.3349, 0], ["Rh", "4j", 0, 0.1675, 0.5], ["Cu", "2c", 0.5, 0, 0.5]], "relaxed_in": "r²SCAN", "starting_structure": "a calculated one from the Alexandria database"}, "values": {"mean_charges_e": {"Zr": 1.49, "Rh": -1.7, "Cu": -1.08}, "charges_of_unlike_sites_e": {"Zr1": 1.45, "Zr2": 1.51}, "mean_basin_volumes_Å3": {"Zr": 14.2, "Rh": 22.5, "Cu": 17.8}}, "ground_state": {"method": "r²SCAN", "program": "our DFT code", "energy_above_hull_meV_per_atom": 57, "magnetic_order": "none"}, "run_times": {"this_property": ["Our DFT code, r²SCAN single point with Bader charges (6 atoms, 864 k-points): 28 s on 4 vCPUs (AMD EPYC)."]}}